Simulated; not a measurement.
{"step": "Al(N(CH3)2)3F* → Al(N(CH3)2)3* + F*", "face": "Al₃Ta(110)", "about": "Part of a network of reactions for the thermal atomic layer deposition of Al3Ta on itself. The slab was cut from the crystal at rev-vdW-DF2's lattice (a = 3.846, c = 8.550 Å), and is 8.1 Å thick, with its lowest 57% of atoms held and Al outermost. In rev-vdW-DF2 it had the lowest surface energy of 23 endings of 9 low-index faces that aren't polar, each in its smallest cell, at chemical potentials midway between those of the film's equilibria with its two neighbouring solids. In rev-vdW-DF2's tests of this slab with Cl, CO and an adatom, a finer k-mesh than the energies' moved an energy of adsorption by up to 0.01 eV (0.7%), a wider cell (where the site was the same) by 0.01 eV (0.6%), and more held layers by 0.04 eV (2.3%), where the percentages are of those energies' mean size.", "method": "Plane-wave PAW DFT in our DFT code. rev-vdW-DF2 made the structures and vibrations, from starts that learned potentials proposed, and r²SCAN+rVV10, optB88-vdW and RPBE are single points on those structures. optB88-vdW is close kin to rev-vdW-DF2, so their agreement shows little, and RPBE has no dispersion, so it binds large fragments too weakly. A star marks what is adsorbed. Each fragment is alone in its cell on a clean face, where a film that grows is crowded and rough. Energies are electronic, with no zero-point energy unless they say so. The slab is Al88Ta24, with its lowest 64 atoms held, in a cell of 1.86 nm² by 27.5 Å, with a dipole correction. Its k-mesh is 2×2 shifted for structures and 3×3 shifted for energies, which are extrapolated from a Gaussian smearing of 0.2 eV. Each energy had a search for lower electronic states. rev-vdW-DF2's also tested for a magnet, and the other methods have spin only where it found one. Wavenumbers are with the slab held still, so by the reduced mass the stretch of a bond to one of its atoms is too low, by up to about half where that atom is much the lighter. Reactants and products are each at their lowest found, and apart, from runs that aren't among those timed here. For a metal complex that any cycle doses, a whole silane, H2, O2, O3 and N2O, that is only among the forms in which it lands from the gas. Atoms count as bonded within 1.22 times the sum of their covalent radii plus 0.1 Å, and hollows of different stacking aren't told apart.", "search": "The learned potential PET-MAD began 18 scans and 40 guesses with the bonds half made, and refined the lowest, which it also tried at 24 other places. Another learned potential climbed from 32 copies of the lowest tops. DFT tried 1 of the lowest paths, and a lower one may exist. Moves between sites and conformers are taken to be faster than the step. One calculator jumped between all these structures, which is the likely cause of any warning on its trajectory's energy.", "known_errors": ["Against 15 barriers of small molecules on Ru, Rh, Ir and NiAl, derived from measurements (three are those of functionals that match molecular beams, one of them RPBE), the mean absolute error was 0.41 eV (46% of the mean size) in rev-vdW-DF2, 0.50 (55%) in r²SCAN+rVV10, 0.35 (39%) in optB88-vdW and 0.16 (18%) in RPBE. On average rev-vdW-DF2 put the 7 from the gas 0.56 eV (77%) too low, the 5 splittings on the surface 0.29 eV (31%) too low and the 3 recombinations 0.28 eV (22%) too high. In rev-vdW-DF2, 29 differences between them of over 0.2 eV (0.87 on average) were 58% off, and 86% had the right sign. So rev-vdW-DF2 missed our pass mark (0.2 eV and 25%, with differences under 50% off and 85% right in sign). RPBE met it. Trends between faces are barely tested. No measured case had a halogen, a precursor or a large ligand, or was on Mo or a silicide.", "In all 26 whole reactions that were checked against tabulated enthalpies (of metal halides, carbonyls and RuO₄), all four methods put the way from the gaseous precursor to the film too far uphill, by a mean 1.6 to 1.9 eV a molecule (47% to 57% of the mean size). Their spread doesn't show this error, and how it's shared among the steps is unknown.", "A random 162 steps were searched again on PET-MAD alone, about three times as hard and from another seed. In rev-vdW-DF2 its top was over 0.1 eV lower (about 14% of a typical barrier) in 24, and that much higher in 11. Only 10 of the lower ones were converged saddles that lead to the products, and those were at most 0.5 eV lower.", "As a test of the program alone, VASP made r²SCAN+rVV10 single points on the same structures for 1099 steps of smaller fragments without spin. Its barriers differed from our DFT code's by a mean 0.004 eV (0.6% of their mean size), and by at most 0.03."], "outcome": "The top is a saddle that was converged on DFT's forces, with a negative curvature along its mode. DFT relaxations from its two sides gave the structures before and after it. Those could stop at 0.05 eV/Å, so either may be a shelf and no true minimum.", "top_above_the_reactants_eV": {"optB88-vdW": 0.59, "RPBE": 0.42}, "reaction_energy_eV": {"rev-vdW-DF2": -0.11, "r²SCAN+rVV10": -0.12, "optB88-vdW": -0.04, "RPBE": -0.29, "range": "0.25 eV, 179% of their mean size (0.08 eV without RPBE)", "signs": "agree"}, "rates": {"about": "By transition-state theory, at kT/h over the highest in free energy of the top and the two sides, with no tunnelling, diffusion or count of equivalent paths. Where two fragments meet, a constant is per site, and is to be multiplied by both coverages. The adsorbate's atoms vibrate harmonically on a rigid slab, with imaginary modes and those under 50 cm⁻¹ raised to that, which understates the entropy of what is loosely bound.", "°C": [200, 300, 400], "forward": {"rev-vdW-DF2_zero_point_change_to_the_top_eV": -0.08, "rev-vdW-DF2_prefactor_over_the_top_at_300_°C_per_s": "5.3e+13", "log10_rate_constant_per_s": {"rev-vdW-DF2": [8.4, 9.4, 10.1], "r²SCAN+rVV10": [8.3, 9.3, 10.1], "optB88-vdW": [8.2, 9.2, 9.9], "RPBE": [9.9, 10.7, 11.2], "range": [1.7, 1.5, 1.3], "range_without_RPBE": [0.2, 0.2, 0.2]}}, "backward": {"rev-vdW-DF2_zero_point_change_to_the_top_eV": 0.0, "rev-vdW-DF2_prefactor_over_the_top_at_300_°C_per_s": "1.2e+13", "log10_rate_constant_per_s": {"rev-vdW-DF2": [5.8, 7.1, 8.0], "r²SCAN+rVV10": [5.7, 7.0, 7.9], "optB88-vdW": [6.3, 7.5, 8.4], "RPBE": [5.5, 6.8, 7.8], "range": [0.8, 0.7, 0.6], "range_without_RPBE": [0.6, 0.5, 0.5]}}}, "in_rev-vdW-DF2": {"apart": {"Al(N(CH3)2)3F*": "Al to 1 Al; N to 1 Al (×3)", "Al(N(CH3)2)3*": "Al to 3 Al and 1 Ta; N to 1 Al (×2)", "F*": "F to 2 Al"}, "along_the_path": {"before": {"eV_against_the_top_on_the_structures_mesh": -0.44, "parting_Al1–F29_Å": 1.69, "bonded": "N to 1 Al (×2)"}, "top": {"eV_against_the_top_on_the_structures_mesh": 0.0, "parting_Al1–F29_Å": 2.27, "bonded": "Al to 2 Al and 1 Ta; N to 1 Al (×2); F to 1 Al"}, "after": {"eV_against_the_top_on_the_structures_mesh": -0.23, "parting_Al1–F29_Å": 3.37, "bonded": "Al to 2 Al and 1 Ta; N to 1 Al (×2); F to 1 Al"}}, "at_the_top": {"bonds_to_the_slab_Å": {"Al1–Al(s)": [2.9, 2.96], "Al1–Ta(s)": [3.29], "N15–Al(s)": [1.97], "N24–Al(s)": [2.03], "F29–Al(s)": [1.76]}, "own_bonds_Å": {"Al1–N6": 1.83, "C2–N6": 1.45, "N6–C7": 1.45, "Al1–N15": 2.1, "C11–N15": 1.48, "N15–C16": 1.48, "Al1–N24": 1.99, "C20–N24": 1.48, "N24–C25": 1.48, "Al1–F29": 2.27}, "bader_charge_e": -1.5, "bader_charges_e": {"Al1": 2.04, "C2": 0.37, "N6": -1.36, "C7": 0.36, "C11": 0.29, "N15": -1.47, "C16": 0.3, "C20": 0.3, "N24": -1.49, "C25": 0.28, "F29": -0.95}, "work_function_eV": {"clean": 4.01, "with_it": 3.86}, "d_band_centre_of_the_bonded_atoms_when_clean_eV": 0.47, "largest_move_of_a_slab_atom_Å": 0.2, "wavenumbers_cm-1": "79i 50 60 67 75 89 119 125 149 164 187 190 202 205 208 216 227 244 253 263 281 299 311 327 342 360 396 446 476 488 497 529 599 875 887 971 1009 1013 1053 1060 1069 1078 1079 1088 1118 1121 1132 1162 1189 1198 1248 1377 1384 1391 1394 1403 1410 1411 1414 1418 1420 1422 1429 1434 1444 1448 1454 1462 1469 2796 2806 2816 2838 2847 2861 2899 2907 2933 2943 2955 2959 2978 2988 2992 3021 3056 3073", "structure_Å": "Al1 0.00 0.00 2.05; C2 1.90 1.39 3.82; H3 1.62 2.21 4.52; H4 2.79 0.89 4.24; H5 2.20 1.87 2.87; N6 0.81 0.46 3.62; C7 0.47 -0.19 4.87; H8 -0.36 -0.90 4.74; H9 1.32 -0.75 5.32; H10 0.15 0.55 5.63; C11 1.86 -2.08 2.46; H12 1.98 -1.89 3.54; H13 2.44 -1.32 1.92; H14 2.31 -3.07 2.24; N15 0.44 -2.05 2.07; C16 -0.22 -3.14 2.84; H17 -0.32 -2.88 3.91; H18 -1.21 -3.38 2.43; H19 0.38 -4.06 2.76; C20 -2.71 -1.09 2.93; H21 -3.80 -0.92 2.82; H22 -2.51 -2.09 2.55; H23 -2.45 -1.04 4.00; N24 -1.99 -0.06 2.14; C25 -2.52 1.25 2.60; H26 -2.26 1.42 3.66; H27 -2.11 2.08 2.01; H28 -3.62 1.26 2.51; F29 0.09 2.25 1.79; Ta(s) 0.27 0.23 -1.22; Al(s) 0.10 -2.25 0.14; Al(s) -2.15 -0.47 0.16; Al(s) 0.46 2.74 0.13"}}, "notes": ["Whatever has over nine atoms other than H is in a wider cell than the rest. Each energy is taken against its own cell's clean slab."], "run_times": ["a search for a fragment's poses with the learned potential PET-MAD (141 atoms): 1,186 s on 16 vCPUs (AMD EPYC).", "a search for a step's saddles with the learned potential PET-MAD (141 atoms): 3,606 s on 16 vCPUs (Intel Xeon).", "rev-vdW-DF2 search for a saddle and its ends in our DFT code, with the learned potential PET-MAD choosing the steps, 2 runs (141 atoms): 385 to 1,475 s each on 16 vCPUs (AMD EPYC, Intel Xeon).", "rev-vdW-DF2 relaxation of a slab in our DFT code (112 atoms): 74 s on 16 vCPUs (AMD EPYC).", "rev-vdW-DF2 single point on a slab in our DFT code, with a search for lower electronic states, 2 runs (112 atoms): 42 to 577 s each on 16 vCPUs (AMD EPYC).", "r²SCAN+rVV10 single point on a slab in our DFT code, with a search for lower electronic states, 2 runs (112 to 141 atoms): 257 to 871 s each on 16 vCPUs (AMD EPYC, Intel Xeon).", "optB88-vdW single point on a slab in our DFT code, with a search for lower electronic states, 2 runs (112 to 141 atoms): 103 s each on 16 vCPUs (AMD EPYC).", "RPBE single point on a slab in our DFT code, with a search for lower electronic states, 2 runs (112 to 141 atoms): 89 to 311 s each on 16 vCPUs (Intel Xeon).", "searches for saddles and their ends with a learned potential, and not DFT (141 atoms): 20 s on one shared H100.", "a run of our DFT code that needed more memory (141 atoms): 411 s on 16 vCPUs (Intel Xeon).", "rev-vdW-DF2 single point on a slab in our DFT code, with a search for lower electronic states (141 atoms): 247 s on 32 vCPUs (AMD EPYC).", "rev-vdW-DF2 force constants of an adsorbate by finite differences in our DFT code, 5 runs (141 atoms): 1,002 to 3,772 s each on 16 vCPUs (AMD EPYC, Intel Xeon)."]}